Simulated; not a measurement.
{"formula": "Ba3Fe2TiO8", "space_group": "Ama2", "property": "spontaneous polarisation and its reversal", "method": {"name": "r²SCAN+U (U = 2.5 eV on Fe and 1.4 eV on Ti), by the Berry phase along a path from a relaxed non-polar structure, at 0 K", "program": "The DFT code, with our own scripts for that structure, the path, the branch and the barrier", "known_error": "In our tests on 22 ferroelectric phases, the polarisation at 0 K was typically 28% from the one measured at finite temperature and usually too high, by half or more in all five with barriers under 5 meV per atom. At worst it was 6.6 times the measured one in SrBi₂Ta₂O₉ and 3.5 times in Sn₂P₂S₆, or 1.9 and 2.3 times other published values, which we took up only after seeing those misses. No measurement tests the barrier or the field."}, "notes": ["The polarisation is the change from the reference, a non-polar structure halfway to the reversed crystal, on the one branch that the Berry phase follows over 7 points of a path from there to the crystal, which are interpolated and not relaxed. It is the charge that this route carries, and one that moves other atoms, or turns whole molecules, can give another size or the opposite sign.", "The reference was relaxed with its symmetry held, and is given with its own axes, origin and order of sites.", "The shifts of the crystal's sites run from the reference to the crystal, and are measured from the mean of the O atoms.", "The reference is the top of the path. Another route could be easier.", "Of three far references that were found, DFT was given only the two that a learned potential, PET-OMat, chose after relaxing each itself. No value here is the potential's.", "References were sought only in the crystal's primitive cell. An antipolar order that needs a larger cell wasn't tried, and could lie far lower, even below the crystal.", "The remaining notes are on the crystal's structure and ground state.", "In our tests on oxides, the gap in r²SCAN with a U missed measured ones by 0.5 eV on average, and was about as often too wide as too narrow.", "r²SCAN+U can choose the wrong magnetic order, or give one to a crystal that really has none."], "caution": "Some of these results are doubtful; see the notes after them.", "structure": {"cell": {"a": 14.115, "b": 9.911, "c": 5.751}, "sites": [["Ba", "4b", 0.25, -0.0003, 0], ["Ba", "8c", 0.086, 0.1625, 0.4819], ["Fe", "8c", 0.1491, 0.3349, 0.0136], ["Ti", "4a", 0, 0, 0.9953], ["O", "4b", 0.25, 0.2503, 0.2093], ["O", "4b", 0.25, 0.467, 0.9532], ["O", "8c", 0.0772, 0.4093, 0.7295], ["O", "8c", 0.0769, 0.4154, 0.2458], ["O", "8c", 0.0883, 0.1579, 0.9736]], "relaxed_in": "r²SCAN+U (U = 2.5 eV on Fe and 1.4 eV on Ti)", "starting_structure": "a calculated one from the Materials Project"}, "values": {"spontaneous_polarisation_μC_per_cm2": 1.7, "switching_barrier_upper_bound_meV_per_atom": 35.3, "polar_well_depth_upper_bound_meV_per_atom": 35.3, "ideal_switching_field_upper_bound_MV_per_cm": null, "its_components_along_the_axes_μC_per_cm2": {"c": 1.7}, "quanta_between_branches_μC_per_cm2": {"c": 22.9}, "shifts_along_the_polarisation_Å": {"Ba1": -0.04, "Ba2": -0.15, "Fe": 0.03, "Ti": -0.07, "O1": 1.16, "O2": -0.31, "O3": -0.1, "O4": -0.13, "O5": -0.2}, "reference_band_gap_eV": 2.35, "reference_energy_above_the_crystal_meV_per_atom": 35.3, "reference_structure": {"space_group": "Cmcm", "cell": {"a": 5.75, "b": 9.94, "c": 14.5}, "sites": [["Ba", "4c", 0, 0.0011, 0.25], ["Ba", "8f", 0, 0.3318, 0.0814], ["Fe", "8f", 0, 0.3508, 0.6458], ["Ti", "4a", 0, 0, 0], ["O", "4c", 0, 0.5024, 0.25], ["O", "4c", 0, 0.7606, 0.25], ["O", "8f", 0, 0.169, 0.5706], ["O", "16h", 0.2396, 0.0782, 0.0827]]}}, "ground_state": {"method": "r²SCAN+U", "program": "dft", "energy_above_hull_meV_per_atom": 29, "magnetic_order": "antiferromagnetic"}, "notes_on_the_results": {"notes": ["No switching field is given, since the polarisation, as interpolated over 4 even steps, grows only slowly along part of the path, or falls there.", "The path has a gap at every point that was calculated.", "The search went on to far references, which take a large shear, or a shift of over 1.2 Å for some atom or 0.56 Å as a root mean square, but any that DFT was given couldn't be relaxed, or changed too far as it relaxed."]}, "run_times": {"this_property": ["r²SCAN+U relaxation, 6 runs (28 atoms, spin-polarised): from 33 s (24 k-points, 8 steps) to 6.0 min (24 k-points, 29 steps) on 16 vCPUs (AMD EPYC), summing to 17 min.", "r²SCAN+U single point, 3 runs (28 atoms, spin-polarised): from 35 s (96 k-points) to 3.8 min (192 k-points) on 16 vCPUs (AMD EPYC), summing to 5.6 min.", "r²SCAN+U single point with band energies, 2 runs (28 atoms, 96 k-points, spin-polarised): 43 s (bands at 29 k-points) and 57 s (bands at 66 k-points) on 16 vCPUs (AMD EPYC).", "r²SCAN+U single point with Berry-phase polarisation, 7 runs (28 atoms, 50 k-points, spin-polarised): 20 to 31 s each on 16 vCPUs (AMD EPYC), summing to 3.0 min.", "The learned potential PET-OMat, screening of polarisation-switching paths (28 atoms, 3 paths): 48 s on 4 vCPUs (AMD EPYC).", "Together these used 7.2 vCPU-hours."]}}